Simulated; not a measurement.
{"formula": "In2SnTe4", "space_group": "I-4", "property": "Bader charges", "method": {"name": "r²SCAN+rVV10, with Bader's analysis of the density", "program": "our DFT code", "known_error": "In our tests on over 100 crystals, our DFT code's and VASP's mean charges of an element differed by 0.01 e in the median, and by about 0.3 e at most, in perchlorates, where our DFT code's match a calculation with all the electrons."}, "notes": ["A Bader charge is not an oxidation state: in a salt it's usually smaller, and in an alloy it also counts how the atoms share the space.", "Our own script averages the atoms' charges, and gives any maximum of the density on a bond between two like atoms of a non-metal or metalloid to those atoms.", "The values leave out spin–orbit coupling."], "caution": "The crystal's structure or ground state is in some doubt; see the notes after the results.", "structure": {"cell": {"a": 7.308, "c": 9.256}, "sites": [["In", "2a", 0, 0, 0], ["In", "2c", 0, 0.5, 0.25], ["Sn", "2b", 0, 0, 0.5], ["Te", "8g", 0.2224, 0.2401, 0.8422]], "relaxed_in": "r²SCAN+rVV10", "starting_structure": "a calculated one from the Open Quantum Materials Database"}, "values": {"mean_charges_e": {"In": 0.8, "Sn": 0.75, "Te": -0.59}, "mean_basin_volumes_Å3": {"In": 23.4, "Sn": 28.8, "Te": 42.9}}, "ground_state": {"method": "r²SCAN+rVV10", "program": "our DFT code", "energy_above_hull_meV_per_atom": 94, "magnetic_order": "none"}, "notes_on_the_results": {"notes": ["The remaining notes are on the crystal's structure and ground state.", "The crystal's relaxation moved far from the starting structure.", "In r²SCAN+rVV10, a gap as narrow as this crystal's is often half the real one, or less."]}, "run_times": {"this_property": ["Our DFT code, r²SCAN+rVV10 single point with Bader charges (7 atoms, 144 k-points): 33 s on 4 vCPUs (AMD EPYC)."]}}